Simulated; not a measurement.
{"formula": "AmTc2O8", "space_group": "P-3m1", "property": "band gap", "method": {"name": "HSE06, without phonons or spin–orbit coupling", "program": "dft"}, "notes": ["HSE06 exaggerates a metal's splitting of the spins, and can make a half-metal of one that really has no such gap, or no moments.", "The calculation keeps the crystal's symmetry, so it could miss a gap that needs orbitals or charges to order, or atoms to pair.", "Spin–orbit coupling, which is left out, can open a gap in a partly filled 4d or 5d shell.", "The remaining notes are on the crystal's structure and ground state.", "Nearly all the compounds of Am from which the hull is built are copies of like elements' compounds, so a missing competing phase is likelier than usual.", "A partly filled 5f shell has several states in r²SCAN, and a calculation can end in one that is up to 0.1 eV per atom above the lowest, with another gap and another ranking of the magnetic orders. In our tests against measurement, r²SCAN bound trivalent americium too weakly, by about 0.8 eV for each Am atom, and tetravalent by 0.4. So it can make americium divalent where it really isn't.", "The ground state's moments on americium are the spins alone, without the orbital moments that spin–orbit coupling brings. In trivalent americium, the usual kind, the orbital moment cancels the spin, so americium may really have no moment.", "r²SCAN puts the filled 5f levels of americium too high and the empty ones too low, which can close a gap, and then makes its magnetic order unreliable.", "Without a U, r²SCAN+rVV10 can turn an insulating oxide or halide with moments into a metal.", "r²SCAN+rVV10 can give a metal moments that are too large, or that the real one lacks, and can choose the wrong order."], "caution": "Some of these results are doubtful; see the notes after them.", "structure": {"cell": {"a": 6.319, "c": 4.891}, "sites": [["Am", "1a", 0, 0, 0], ["Tc", "2d", "1/3", "2/3", 0.3619], ["O", "2d", "1/3", "2/3", 0.7086], ["O", "6i", 0.1818, 0.8182, 0.2535]], "relaxed_in": "r²SCAN+rVV10", "starting_structure": "a guess, made by putting other elements into another crystal's structure, with its cell estimated from like compounds, by learned potentials and a fit to DFT's volumes"}, "values": {"band_gap_eV": 0.0, "gap_of_one_spin_eV": 4.44}, "ground_state": {"method": "r²SCAN+rVV10", "program": "dft", "energy_above_hull_meV_per_atom": 16, "band_gap_eV": 0.0, "band_gap_with_spin_orbit_eV": 0.0, "magnetic_order": "ferromagnetic"}, "notes_on_the_results": {"notes": ["The valence and conduction bands overlap, by at least 0.41 eV.", "It is a half-metal in HSE06: the minority spin has a gap of 4.44 eV, with the Fermi level about 4.1 eV above the gap's lower edge.", "HSE06's state is the lower of two that were found with the d or f orbitals filled differently, by 1 meV per atom.", "In r²SCAN+rVV10 it is a half-metal too.", "The remaining notes are on the crystal's structure and ground state.", "The crystal's relaxation began in space group P-3 with 11 atoms in the primitive cell, and ended within 0.03 Å of the higher symmetry of space group P-3m1.", "Spin–orbit coupling takes the ground state's density of states at the Fermi level from 0.18 to 0.23 per eV per atom."], "on_the_method": {"known_error": "In our tests HSE06 and r²SCAN disagreed on which magnets are half-metals, as on Co₂MnSi and Co₂FeSi, and we have no test of one spin's gap against measurement."}}, "run_times": {"this_property": ["HSE06 single point with band energies, 4 runs (11 atoms, 96 k-points, bands at 2 k-points, spin-polarised): 3.4 to 44 min each on 16 vCPUs (Intel Xeon), summing to 84 min.", "PBEsol+U single point, 6 runs (11 atoms, 18 k-points, spin-polarised): 7 to 59 s each on 4 vCPUs (Intel Xeon), summing to 2.0 min.", "PBEsol+U search for the lowest filling of the orbitals (11 atoms, 18 k-points, spin-polarised, light settings): 95 s on 4 vCPUs (Intel Xeon).", "Together these used 23 vCPU-hours."]}}